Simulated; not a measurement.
{"formula": "LaAcN2", "space_group": "R-3m", "property": "Bader charges", "method": {"name": "r²SCAN, with Bader's analysis of the density", "program": "our DFT code", "known_error": "In our tests on over 100 crystals, our DFT code's and VASP's mean charges of an element differed by 0.01 e in the median, and by about 0.3 e at most, in perchlorates, where our DFT code's match a calculation with all the electrons."}, "notes": ["A Bader charge is not an oxidation state: in a salt it's usually smaller, and in an alloy it also counts how the atoms share the space.", "Our own script averages the atoms' charges, and gives any maximum of the density on a bond between two like atoms of a non-metal or metalloid to those atoms.", "The values leave out spin–orbit coupling.", "The remaining notes are on the crystal's structure and ground state.", "With spin–orbit coupling a gap in r²SCAN is usually too narrow, so it needn't be nearer the real one than the gap without."], "caution": "The crystal's structure or ground state is in some doubt; see the notes after the results.", "values": {"mean_charges_e": {"La": 1.83, "Ac": 1.92, "N": -1.87}, "mean_basin_volumes_Å3": {"La": 20.4, "Ac": 23.1, "N": 18.0}}, "structure": {"cell": {"a": 3.831, "c": 18.791}, "sites": [["La", "3a", 0, 0, 0], ["Ac", "3b", 0, 0, 0.5], ["N", "6c", 0, 0, 0.2529]], "relaxed_in": "r²SCAN", "starting_structure": "a calculated one from the Alexandria database"}, "ground_state": {"method": "r²SCAN", "program": "our DFT code", "energy_above_hull_meV_per_atom": 22, "magnetic_order": "none"}, "notes_on_the_results": {"notes": ["The remaining notes are on the crystal's structure and ground state.", "In r²SCAN, a gap as narrow as this crystal's is often half the real one, or less.", "Spin–orbit coupling takes the ground state's density of states at the Fermi level from 0.00 to 0.02 per eV per atom."]}, "run_times": {"this_property": ["Our DFT code, r²SCAN single point with Bader charges (4 atoms, 500 k-points): 4 s on 4 vCPUs (AMD EPYC)."]}}